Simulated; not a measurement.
{"formula": "La6Au5Zn", "space_group": "Immm", "property": "Bader charges", "method": {"name": "r²SCAN, with Bader's analysis of the density", "program": "our DFT code", "known_error": "In our tests on over 100 crystals, our DFT code's and VASP's mean charges of an element differed by 0.01 e in the median, and by about 0.3 e at most, in perchlorates, where our DFT code's match a calculation with all the electrons."}, "notes": ["Sites are numbered by element in the order of the structure's list, and are given only where an element's atoms differ by 0.05 e or more.", "A Bader charge is not an oxidation state: in a salt it's usually smaller, and in an alloy it also counts how the atoms share the space.", "Our own script averages the atoms' charges, and gives any maximum of the density on a bond between two like atoms of a non-metal or metalloid to those atoms.", "Electrons between the atoms, as in an electride, count as an atom's unless the density has a maximum there.", "The values leave out spin–orbit coupling."], "values": {"mean_charges_e": {"La": 1.45, "Au": -1.56, "Zn": -0.88}, "charges_of_unlike_sites_e": {"Au1": -1.58, "Au2": -1.53, "Au3": -1.58}, "mean_basin_volumes_Å3": {"La": 23.2, "Au": 31.5, "Zn": 25.4}}, "structure": {"cell": {"a": 5.302, "b": 7.55, "c": 16.093}, "sites": [["La", "4g", 0, 0.2445, 0], ["La", "8l", 0, 0.2507, 0.3315], ["Au", "2b", 0, 0.5, 0.5], ["Au", "4i", 0, 0, 0.1685], ["Au", "4j", 0.5, 0, 0.3478], ["Zn", "2c", 0.5, 0.5, 0]], "relaxed_in": "r²SCAN", "starting_structure": "a calculated one from the Alexandria database"}, "ground_state": {"method": "r²SCAN", "program": "our DFT code", "energy_above_hull_meV_per_atom": 51, "magnetic_order": "none"}, "run_times": {"this_property": ["Our DFT code, r²SCAN single point with Bader charges (12 atoms, 320 k-points): 19 s on 16 vCPUs (AMD EPYC)."]}}